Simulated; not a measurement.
{"material": "amorphous Ca₀.₉La₀.₁O₁.₀₅ on GaN", "family": "amorphous insulators on GaN and silicon carbide", "design": {"channel": "GaN", "host": "Ca", "guest": "La", "share": 0.1, "nitrogen": 0}, "what": "one periodic stack of amorphous Ca₀.₉La₀.₁O₁.₀₅ and GaN(0001), with two interfaces", "formula": "Ca50Ga120La6H18N120O68", "method": "Quenched from the melt with the learned potential PET-MAD, and partly relaxed in r²SCAN with the channel's inner planes held. The barriers use this stack's line-up, HSE06 edges for the channel, and dielectric-dependent PBE0 edges for the vibrating glass. The channel is two mirrored halves, whose backs are capped with hydrogen and face each other across a gap.", "check_against_measurements": {"summary": "Barriers for holes were compared with 18 photoemission values from three groups, mostly of simple oxides on GaN. A change of insulator within one group's values was 0.63 eV off, against 1.03 eV for predicting no change, but among the metal oxides alone it was hardly better than predicting no change. Barriers for electrons failed the same check (1.6 eV off, no better than no change), and oxynitrides, the interface's own dipole and the other properties are unchecked.", "properties": {"barrier for holes": {"bar": "missed, with an error in a change of 0.63 eV, where 0.5 was allowed and predicting no change gives 1.03", "least_change_taken_as_resolved": "0.65 eV"}}, "failed": {"barrier for electrons": "an error in a change of 1.63 eV, against a bar of 0.50 and 1.60 for predicting no change"}}, "known_limit": "Against 12 measured cases on GaN and SiC, ten of this method's conduction edges were within about 0.8 eV, as often high as low. MgO's was about 3 eV too low, and that of an oxide of Al and Ti 1.5 eV too high. So a change in the barrier for electrons between insulators was no better than predicting none.", "caveats": ["By our own rule, a cell is partly crystallised if its cations' strongest Bragg peak is over half a perfect crystal's. Glassy ones have 0.15 to 0.4 of it, and some lie between.", "The hybrid's gaps of these glasses can miss those of real films by about 2 eV either way. Silica's is 9.9 eV against a measured 8.9 (Afanas'ev and Stesmans, 2000), and MgO's barriers on GaN are 2.3 eV for holes and 0.1 for electrons, against a measured 1.2 and 2.8 (Supardan and colleagues, 2019)."], "caution": "Some of these results are doubtful; see the notes after them.", "quench_ps": 13.8, "partly_crystallised": false, "strongest_bragg_peak_of_the_cations": 0.481, "barriers_ev": {"electrons": 0.863, "holes": 0.693}, "r2scan_gap_at_one_k_point_ev": 1.666, "largest_force_left_ev_angstrom": 0.369, "structure_from_learned_potential": {"lattice_angstrom": [[9.567, 5.524, 0.0], [-9.567, 5.524, 0.0], [0.0, 0.0, 54.155]], "sites_fractional": [["Ga", 0.0026, 0.506, 0.5099], ["Ga", 0.1617, 0.8289, 0.5199], ["Ga", 0.0085, 0.9965, 0.5196], ["Ga", 0.1678, 0.3341, 0.5112], ["Ga", 0.3205, 0.6465, 0.5189], ["Ga", 0.3442, 0.1821, 0.5206], ["Ga", 0.5075, 0.5079, 0.5178], ["Ga", 0.671, 0.8415, 0.5206], ["Ga", 0.487, 0.9895, 0.5202], ["Ga", 0.6753, 0.323, 0.5189], ["Ga", 0.8271, 0.6644, 0.5202], ["Ga", 0.8412, 0.1651, 0.52], ["N", 0.1707, 0.6702, 0.5048], ["N", 0.3277, 0.0036, 0.5078], ["N", 0.1715, 0.1685, 0.5064], ["N", 0.3368, 0.4958, 0.5044], ["N", 0.4914, 0.8226, 0.5085], ["N", 0.5131, 0.3398, 0.507], ["N", 0.67, 0.6754, 0.5062], ["N", 0.8431, 0.0024, 0.5069], ["N", 0.666, 0.152, 0.5071], ["N", 0.832, 0.4989, 0.5061], ["N", 0.9964, 0.8256, 0.5067], ["N", 0.0005, 0.3357, 0.5053], ["Ga", 0.1701, 0.6704, 0.469], ["Ga", 0.3328, 0.0008, 0.4713], ["Ga", 0.1673, 0.1639, 0.4698], ["Ga", 0.336, 0.5018, 0.4688], ["Ga", 0.4999, 0.8325, 0.4715], ["Ga", 0.5013, 0.3339, 0.4708], ["Ga", 0.6678, 0.669, 0.4706], ["Ga", 0.8344, 0.9995, 0.471], ["Ga", 0.666, 0.1637, 0.4709], ["Ga", 0.8298, 0.5003, 0.4695], ["Ga", 0.9992, 0.8317, 0.4709], ["Ga", 0.998, 0.3312, 0.4684], ["N", 0.0, 0.5, 0.4583], ["N", 0.1667, 0.8333, 0.4583], ["N", 0.0, 0.0, 0.4583], ["N", 0.1667, 0.3333, 0.4583], ["N", 0.3333, 0.6667, 0.4583], ["N", 0.3333, 0.1667, 0.4583], ["N", 0.5, 0.5, 0.4583], ["N", 0.6667, 0.8333, 0.4583], ["N", 0.5, 0.0, 0.4583], ["N", 0.6667, 0.3333, 0.4583], ["N", 0.8333, 0.6667, 0.4583], ["N", 0.8333, 0.1667, 0.4583], ["Ga", 0.0, 0.5, 0.4222], ["Ga", 0.1667, 0.8333, 0.4222], ["Ga", 0.0, 0.0, 0.4222], ["Ga", 0.1667, 0.3333, 0.4222], ["Ga", 0.3333, 0.6667, 0.4222], ["Ga", 0.3333, 0.1667, 0.4222], ["Ga", 0.5, 0.5, 0.4222], ["Ga", 0.6667, 0.8333, 0.4222], ["Ga", 0.5, 0.0, 0.4222], ["Ga", 0.6667, 0.3333, 0.4222], ["Ga", 0.8333, 0.6667, 0.4222], ["Ga", 0.8333, 0.1667, 0.4222], ["N", 0.1667, 0.6667, 0.4104], ["N", 0.3333, 1.0, 0.4104], ["N", 0.1667, 0.1667, 0.4104], ["N", 0.3333, 0.5, 0.4104], ["N", 0.5, 0.8333, 0.4104], ["N", 0.5, 0.3333, 0.4104], ["N", 0.6667, 0.6667, 0.4104], ["N", 0.8333, 1.0, 0.4104], ["N", 0.6667, 0.1667, 0.4104], ["N", 0.8333, 0.5, 0.4104], ["N", 0.0, 0.8333, 0.4104], ["N", 1.0, 0.3333, 0.4104], ["Ga", 0.1667, 0.6667, 0.3742], ["Ga", 0.3333, 1.0, 0.3742], ["Ga", 0.1667, 0.1667, 0.3742], ["Ga", 0.3333, 0.5, 0.3742], ["Ga", 0.5, 0.8333, 0.3742], ["Ga", 0.5, 0.3333, 0.3742], ["Ga", 0.6667, 0.6667, 0.3742], ["Ga", 0.8333, 1.0, 0.3742], ["Ga", 0.6667, 0.1667, 0.3742], ["Ga", 0.8333, 0.5, 0.3742], ["Ga", 0.0, 0.8333, 0.3742], ["Ga", 1.0, 0.3333, 0.3742], ["N", 0.0, 0.5, 0.3624], ["N", 0.1667, 0.8333, 0.3624], ["N", 0.0, 0.0, 0.3624], ["N", 0.1667, 0.3333, 0.3624], ["N", 0.3333, 0.6667, 0.3624], ["N", 0.3333, 0.1667, 0.3624], ["N", 0.5, 0.5, 0.3624], ["N", 0.6667, 0.8333, 0.3624], ["N", 0.5, 0.0, 0.3624], ["N", 0.6667, 0.3333, 0.3624], ["N", 0.8333, 0.6667, 0.3624], ["N", 0.8333, 0.1667, 0.3624], ["Ga", 0.0, 0.5, 0.3263], ["Ga", 0.1667, 0.8333, 0.3263], ["Ga", 0.0, 0.0, 0.3263], ["Ga", 0.1667, 0.3333, 0.3263], ["Ga", 0.3333, 0.6667, 0.3263], ["Ga", 0.3333, 0.1667, 0.3263], ["Ga", 0.5, 0.5, 0.3263], ["Ga", 0.6667, 0.8333, 0.3263], ["Ga", 0.5, 0.0, 0.3263], ["Ga", 0.6667, 0.3333, 0.3263], ["Ga", 0.8333, 0.6667, 0.3263], ["Ga", 0.8333, 0.1667, 0.3263], ["N", 0.1667, 0.6667, 0.3144], ["N", 0.3333, 1.0, 0.3144], ["N", 0.1667, 0.1667, 0.3144], ["N", 0.3333, 0.5, 0.3144], ["N", 0.5, 0.8333, 0.3144], ["N", 0.5, 0.3333, 0.3144], ["N", 0.6667, 0.6667, 0.3144], ["N", 0.8333, 1.0, 0.3144], ["N", 0.6667, 0.1667, 0.3144], ["N", 0.8333, 0.5, 0.3144], ["N", 0.0, 0.8333, 0.3144], ["N", 1.0, 0.3333, 0.3144], ["H", 0.3333, 1.0, 0.2956], ["H", 0.1667, 0.1667, 0.2956], ["H", 0.3333, 0.5, 0.2956], ["H", 0.5, 0.8333, 0.2956], ["H", 0.6667, 0.6667, 0.2956], ["H", 0.6667, 0.1667, 0.2956], ["H", 0.8333, 0.5, 0.2956], ["H", 0.0, 0.8333, 0.2956], ["H", 1.0, 0.3333, 0.2956], ["Ga", 0.0033, 0.503, 0.0123], ["Ga", 0.1569, 0.8179, 0.9996], ["Ga", 0.004, 0.9954, 0.9998], ["Ga", 0.1685, 0.3387, 0.9995], ["Ga", 0.3425, 0.6649, 0.9971], ["Ga", 0.3338, 0.163, 0.0053], ["Ga", 0.4963, 0.4953, 0.998], ["Ga", 0.6723, 0.8444, 0.9979], ["Ga", 0.4925, 0.9969, 0.0005], ["Ga", 0.6721, 0.3272, 0.9967], ["Ga", 0.8298, 0.6643, 0.998], ["Ga", 0.8357, 0.1656, 0.9992], ["N", 0.1776, 0.6654, 0.0135], ["N", 0.3209, 0.9905, 0.0128], ["N", 0.1692, 0.1707, 0.0116], ["N", 0.3353, 0.4992, 0.0117], ["N", 0.5004, 0.8334, 0.0114], ["N", 0.5058, 0.3303, 0.0107], ["N", 0.663, 0.6671, 0.0099], ["N", 0.8418, 0.0039, 0.012], ["N", 0.667, 0.1631, 0.0114], ["N", 0.8309, 0.498, 0.0121], ["N", 0.9957, 0.8256, 0.0121], ["N", 0.0002, 0.3316, 0.0134], ["Ga", 0.1734, 0.6715, 0.0493], ["Ga", 0.3321, 0.9978, 0.0486], ["Ga", 0.1656, 0.1669, 0.0481], ["Ga", 0.334, 0.5009, 0.0474], ["Ga", 0.5005, 0.8328, 0.0472], ["Ga", 0.5024, 0.3349, 0.0476], ["Ga", 0.6659, 0.6677, 0.0465], ["Ga", 0.8337, 0.9997, 0.0476], ["Ga", 0.6671, 0.1666, 0.0472], ["Ga", 0.828, 0.5, 0.0486], ["Ga", 0.9992, 0.832, 0.0476], ["Ga", 0.9997, 0.3285, 0.0493], ["N", 0.0, 0.5, 0.0598], ["N", 0.1667, 0.8333, 0.0598], ["N", 0.0, 0.0, 0.0598], ["N", 0.1667, 0.3333, 0.0598], ["N", 0.3333, 0.6667, 0.0598], ["N", 0.3333, 0.1667, 0.0598], ["N", 0.5, 0.5, 0.0598], ["N", 0.6667, 0.8333, 0.0598], ["N", 0.5, 0.0, 0.0598], ["N", 0.6667, 0.3333, 0.0598], ["N", 0.8333, 0.6667, 0.0598], ["N", 0.8333, 0.1667, 0.0598], ["Ga", 0.0, 0.5, 0.0959], ["Ga", 0.1667, 0.8333, 0.0959], ["Ga", 0.0, 0.0, 0.0959], ["Ga", 0.1667, 0.3333, 0.0959], ["Ga", 0.3333, 0.6667, 0.0959], ["Ga", 0.3333, 0.1667, 0.0959], ["Ga", 0.5, 0.5, 0.0959], ["Ga", 0.6667, 0.8333, 0.0959], ["Ga", 0.5, 0.0, 0.0959], ["Ga", 0.6667, 0.3333, 0.0959], ["Ga", 0.8333, 0.6667, 0.0959], ["Ga", 0.8333, 0.1667, 0.0959], ["N", 0.1667, 0.6667, 0.1077], ["N", 0.3333, 1.0, 0.1077], ["N", 0.1667, 0.1667, 0.1077], ["N", 0.3333, 0.5, 0.1077], ["N", 0.5, 0.8333, 0.1077], ["N", 0.5, 0.3333, 0.1077], ["N", 0.6667, 0.6667, 0.1077], ["N", 0.8333, 1.0, 0.1077], ["N", 0.6667, 0.1667, 0.1077], ["N", 0.8333, 0.5, 0.1077], ["N", 0.0, 0.8333, 0.1077], ["N", 1.0, 0.3333, 0.1077], ["Ga", 0.1667, 0.6667, 0.1439], ["Ga", 0.3333, 1.0, 0.1439], ["Ga", 0.1667, 0.1667, 0.1439], ["Ga", 0.3333, 0.5, 0.1439], ["Ga", 0.5, 0.8333, 0.1439], ["Ga", 0.5, 0.3333, 0.1439], ["Ga", 0.6667, 0.6667, 0.1439], ["Ga", 0.8333, 1.0, 0.1439], ["Ga", 0.6667, 0.1667, 0.1439], ["Ga", 0.8333, 0.5, 0.1439], ["Ga", 0.0, 0.8333, 0.1439], ["Ga", 1.0, 0.3333, 0.1439], ["N", 0.0, 0.5, 0.1557], ["N", 0.1667, 0.8333, 0.1557], ["N", 0.0, 0.0, 0.1557], ["N", 0.1667, 0.3333, 0.1557], ["N", 0.3333, 0.6667, 0.1557], ["N", 0.3333, 0.1667, 0.1557], ["N", 0.5, 0.5, 0.1557], ["N", 0.6667, 0.8333, 0.1557], ["N", 0.5, 0.0, 0.1557], ["N", 0.6667, 0.3333, 0.1557], ["N", 0.8333, 0.6667, 0.1557], ["N", 0.8333, 0.1667, 0.1557], ["Ga", 0.0, 0.5, 0.1918], ["Ga", 0.1667, 0.8333, 0.1918], ["Ga", 0.0, 0.0, 0.1918], ["Ga", 0.1667, 0.3333, 0.1918], ["Ga", 0.3333, 0.6667, 0.1918], ["Ga", 0.3333, 0.1667, 0.1918], ["Ga", 0.5, 0.5, 0.1918], ["Ga", 0.6667, 0.8333, 0.1918], ["Ga", 0.5, 0.0, 0.1918], ["Ga", 0.6667, 0.3333, 0.1918], ["Ga", 0.8333, 0.6667, 0.1918], ["Ga", 0.8333, 0.1667, 0.1918], ["N", 0.1667, 0.6667, 0.2037], ["N", 0.3333, 1.0, 0.2037], ["N", 0.1667, 0.1667, 0.2037], ["N", 0.3333, 0.5, 0.2037], ["N", 0.5, 0.8333, 0.2037], ["N", 0.5, 0.3333, 0.2037], ["N", 0.6667, 0.6667, 0.2037], ["N", 0.8333, 1.0, 0.2037], ["N", 0.6667, 0.1667, 0.2037], ["N", 0.8333, 0.5, 0.2037], ["N", 0.0, 0.8333, 0.2037], ["N", 1.0, 0.3333, 0.2037], ["H", 0.3333, 1.0, 0.2225], ["H", 0.1667, 0.1667, 0.2225], ["H", 0.3333, 0.5, 0.2225], ["H", 0.5, 0.8333, 0.2225], ["H", 0.6667, 0.6667, 0.2225], ["H", 0.6667, 0.1667, 0.2225], ["H", 0.8333, 0.5, 0.2225], ["H", 0.0, 0.8333, 0.2225], ["H", 1.0, 0.3333, 0.2225], ["O", 0.3712, 0.7335, 0.7009], ["O", 0.8928, 0.5703, 0.8642], ["O", 0.1787, 0.9694, 0.6632], ["O", 0.1481, 0.7866, 0.5528], ["Ca", 0.8709, 0.3053, 0.7305], ["La", 0.4014, 0.8616, 0.8316], ["Ca", 0.9078, 0.0222, 0.574], ["Ca", 0.0108, 0.4174, 0.5689], ["O", 0.8363, 0.3231, 0.6572], ["O", 0.4232, 0.1972, 0.7514], ["O", 0.2165, 0.8858, 0.9149], ["O", 0.8981, 0.1986, 0.5526], ["O", 0.6852, 0.1549, 0.7692], ["O", 0.5107, 0.4787, 0.6024], ["Ca", 0.133, 0.0221, 0.8994], ["O", 0.6394, 0.9821, 0.8268], ["Ca", 0.8659, 0.0155, 0.7427], ["Ca", 0.6595, 0.0986, 0.5699], ["O", 0.5988, 0.3279, 0.8224], ["O", 0.8383, 0.9687, 0.6649], ["O", 0.8182, 0.646, 0.9646], ["O", 0.2697, 0.667, 0.6505], ["O", 0.3416, 0.0186, 0.8107], ["Ca", 0.6046, 0.9279, 0.782], ["Ca", 0.003, 0.1438, 0.9479], ["O", 0.915, 0.32, 0.8263], ["O", 0.7942, 0.7494, 0.8438], ["Ca", 0.648, 0.0851, 0.9486], ["Ca", 0.0938, 0.2474, 0.6211], ["Ca", 0.1091, 0.5992, 0.6219], ["Ca", 0.5713, 0.7566, 0.9383], ["O", 0.8653, 0.8296, 0.6033], ["O", 0.3696, 0.2347, 0.5538], ["Ca", 0.0909, 0.9252, 0.6249], ["O", 0.0577, 0.9971, 0.5518], ["O", 0.4625, 0.4549, 0.9651], ["Ca", 0.5152, 0.336, 0.7186], ["O", 0.117, 0.7373, 0.9687], ["O", 0.5126, 0.7982, 0.602], ["Ca", 0.6786, 0.563, 0.6474], ["Ca", 0.7483, 0.6601, 0.8834], ["O", 0.1606, 0.0391, 0.8587], ["O", 0.2243, 0.7399, 0.863], ["O", 0.1514, 0.2887, 0.6606], ["O", 0.0385, 0.9959, 0.9672], ["O", 0.9382, 0.7988, 0.9035], ["O", 0.519, 0.3273, 0.6555], ["O", 0.1448, 0.358, 0.9664], ["Ca", 0.7852, 0.5567, 0.8261], ["O", 0.1752, 0.2236, 0.9198], ["O", 0.3598, 0.6637, 0.9632], ["O", 0.4205, 0.098, 0.7013], ["O", 0.4497, 0.973, 0.5538], ["Ca", 0.5711, 0.0745, 0.73], ["O", 0.5534, 0.8626, 0.7433], ["Ca", 0.44, 0.9303, 0.6214], ["Ca", 0.4081, 0.6034, 0.6247], ["Ca", 0.9257, 0.1993, 0.6753], ["Ca", 0.001, 0.8144, 0.9448], ["O", 0.0215, 0.6873, 0.8147], ["O", 0.5003, 0.5364, 0.5507], ["Ca", 0.6075, 0.4152, 0.567], ["Ca", 0.1418, 0.2715, 0.7222], ["La", 0.9837, 0.4637, 0.958], ["O", 0.5635, 0.5739, 0.915], ["O", 0.0532, 0.4092, 0.7039], ["Ca", 0.2995, 0.2106, 0.673], ["Ca", 0.906, 0.4937, 0.6849], ["Ca", 0.6995, 0.206, 0.8399], ["O", 0.4782, 0.0769, 0.8598], ["O", 0.2353, 0.5547, 0.549], ["O", 0.519, 0.9069, 0.9208], ["O", 0.5328, 0.9751, 0.6606], ["O", 0.2293, 0.828, 0.7463], ["O", 0.3624, 0.772, 0.7933], ["O", 0.7105, 0.3402, 0.9633], ["O", 0.3488, 0.3807, 0.7052], ["O", 0.5602, 0.1521, 0.6055], ["O", 0.073, 0.5182, 0.9231], ["Ca", 0.7871, 0.2848, 0.6177], ["O", 0.4579, 0.0179, 0.9688], ["Ca", 0.8158, 0.9385, 0.8256], ["Ca", 0.2573, 0.507, 0.6803], ["O", 0.2073, 0.1358, 0.607], ["Ca", 0.3228, 0.761, 0.5712], ["Ca", 0.9722, 0.8902, 0.6822], ["O", 0.1847, 0.4576, 0.6012], ["Ca", 0.3904, 0.9177, 0.8906], ["O", 0.7085, 0.3071, 0.5515], ["Ca", 0.5258, 0.1996, 0.7849], ["Ca", 0.2486, 0.0245, 0.7297], ["Ca", 0.6424, 0.7052, 0.5771], ["Ca", 0.1894, 0.8257, 0.7865], ["La", 0.3072, 0.4435, 0.9338], ["O", 0.6956, 0.8902, 0.5536], ["O", 0.2064, 0.826, 0.6052], ["Ca", 0.3149, 0.4026, 0.5719], ["O", 0.7884, 0.6318, 0.5533], ["La", 0.6112, 0.8559, 0.6837], ["Ca", 0.047, 0.5365, 0.8396], ["O", 0.9194, 0.4983, 0.5973], ["Ca", 0.6429, 0.4802, 0.9441], ["Ca", 0.8945, 0.2152, 0.7889], ["Ca", 0.3078, 0.8652, 0.6756], ["Ca", 0.2551, 0.0201, 0.5702], ["Ca", 0.3187, 0.8325, 0.9464], ["O", 0.7214, 0.3505, 0.7101], ["La", 0.3312, 0.6992, 0.7408], ["Ca", 0.4389, 0.2594, 0.617], ["O", 0.7679, 0.0917, 0.7109], ["O", 0.0488, 0.0308, 0.7193], ["Ca", 0.611, 0.2045, 0.6735], ["O", 0.8634, 0.2095, 0.966], ["O", 0.0028, 0.248, 0.7539], ["O", 0.5844, 0.6977, 0.6532], ["O", 0.8755, 0.664, 0.6702], ["La", 0.3687, 0.1743, 0.8408], ["Ca", 0.0614, 0.669, 0.8958], ["Ca", 0.9631, 0.7123, 0.5788], ["Ca", 0.7439, 0.9072, 0.6265], ["O", 0.6933, 0.9081, 0.9663], ["O", 0.8619, 0.1307, 0.6081], ["O", 0.8288, 0.9799, 0.7863], ["Ca", 0.0313, 0.8108, 0.8486]]}, "structure_after_r2scan": {"lattice_angstrom": [[9.567, 5.524, 0.0], [-9.567, 5.524, 0.0], [0.0, 0.0, 54.155]], "sites_fractional": [["Ga", 0.0059, 0.5083, 0.5106], ["Ga", 0.1591, 0.8289, 0.519], ["Ga", 0.0047, 0.9957, 0.52], ["Ga", 0.1662, 0.338, 0.5125], ["Ga", 0.3206, 0.6486, 0.5179], ["Ga", 0.341, 0.1859, 0.5201], ["Ga", 0.5047, 0.5101, 0.5187], ["Ga", 0.669, 0.8447, 0.5205], ["Ga", 0.4833, 0.9906, 0.5199], ["Ga", 0.6734, 0.3261, 0.5195], ["Ga", 0.8232, 0.6645, 0.5198], ["Ga", 0.8392, 0.1675, 0.5194], ["N", 0.1711, 0.6729, 0.5042], ["N", 0.3249, 0.0058, 0.5075], ["N", 0.1668, 0.1695, 0.5068], ["N", 0.3359, 0.4963, 0.5041], ["N", 0.4904, 0.8256, 0.5081], ["N", 0.5127, 0.343, 0.5072], ["N", 0.6667, 0.6769, 0.5063], ["N", 0.8412, 0.0039, 0.5069], ["N", 0.6634, 0.155, 0.5074], ["N", 0.8332, 0.5002, 0.5066], ["N", 0.9936, 0.8265, 0.5065], ["N", 0.9993, 0.3369, 0.5047], ["Ga", 0.1696, 0.6702, 0.4688], ["Ga", 0.3322, 0.0011, 0.4713], ["Ga", 0.1666, 0.1647, 0.4703], ["Ga", 0.3356, 0.501, 0.4689], ["Ga", 0.4997, 0.8328, 0.4714], ["Ga", 0.5017, 0.3348, 0.4711], ["Ga", 0.6669, 0.669, 0.4708], ["Ga", 0.8344, 0.9996, 0.4711], ["Ga", 0.6656, 0.1642, 0.4712], ["Ga", 0.8304, 0.5004, 0.47], ["Ga", 0.9987, 0.8321, 0.4708], ["Ga", 0.9984, 0.3316, 0.4686], ["N", 0.0, 0.5, 0.4583], ["N", 0.1667, 0.8333, 0.4583], ["N", 0.0, 0.0, 0.4583], ["N", 0.1667, 0.3333, 0.4583], ["N", 0.3333, 0.6667, 0.4583], ["N", 0.3333, 0.1667, 0.4583], ["N", 0.5, 0.5, 0.4583], ["N", 0.6667, 0.8333, 0.4583], ["N", 0.5, 0.0, 0.4583], ["N", 0.6667, 0.3333, 0.4583], ["N", 0.8333, 0.6667, 0.4583], ["N", 0.8333, 0.1667, 0.4583], ["Ga", 0.0, 0.5, 0.4222], ["Ga", 0.1667, 0.8333, 0.4222], ["Ga", 0.0, 0.0, 0.4222], ["Ga", 0.1667, 0.3333, 0.4222], ["Ga", 0.3333, 0.6667, 0.4222], ["Ga", 0.3333, 0.1667, 0.4222], ["Ga", 0.5, 0.5, 0.4222], ["Ga", 0.6667, 0.8333, 0.4222], ["Ga", 0.5, 0.0, 0.4222], ["Ga", 0.6667, 0.3333, 0.4222], ["Ga", 0.8333, 0.6667, 0.4222], ["Ga", 0.8333, 0.1667, 0.4222], ["N", 0.1667, 0.6667, 0.4104], ["N", 0.3333, 1.0, 0.4104], ["N", 0.1667, 0.1667, 0.4104], ["N", 0.3333, 0.5, 0.4104], ["N", 0.5, 0.8333, 0.4104], ["N", 0.5, 0.3333, 0.4104], ["N", 0.6667, 0.6667, 0.4104], ["N", 0.8333, 1.0, 0.4104], ["N", 0.6667, 0.1667, 0.4104], ["N", 0.8333, 0.5, 0.4104], ["N", 0.0, 0.8333, 0.4104], ["N", 1.0, 0.3333, 0.4104], ["Ga", 0.1667, 0.6667, 0.3742], ["Ga", 0.3333, 1.0, 0.3742], ["Ga", 0.1667, 0.1667, 0.3742], ["Ga", 0.3333, 0.5, 0.3742], ["Ga", 0.5, 0.8333, 0.3742], ["Ga", 0.5, 0.3333, 0.3742], ["Ga", 0.6667, 0.6667, 0.3742], ["Ga", 0.8333, 1.0, 0.3742], ["Ga", 0.6667, 0.1667, 0.3742], ["Ga", 0.8333, 0.5, 0.3742], ["Ga", 0.0, 0.8333, 0.3742], ["Ga", 1.0, 0.3333, 0.3742], ["N", 0.0, 0.5, 0.3624], ["N", 0.1667, 0.8333, 0.3624], ["N", 0.0, 0.0, 0.3624], ["N", 0.1667, 0.3333, 0.3624], ["N", 0.3333, 0.6667, 0.3624], ["N", 0.3333, 0.1667, 0.3624], ["N", 0.5, 0.5, 0.3624], ["N", 0.6667, 0.8333, 0.3624], ["N", 0.5, 0.0, 0.3624], ["N", 0.6667, 0.3333, 0.3624], ["N", 0.8333, 0.6667, 0.3624], ["N", 0.8333, 0.1667, 0.3624], ["Ga", 0.0, 0.5, 0.3263], ["Ga", 0.1667, 0.8333, 0.3263], ["Ga", 0.0, 0.0, 0.3263], ["Ga", 0.1667, 0.3333, 0.3263], ["Ga", 0.3333, 0.6667, 0.3263], ["Ga", 0.3333, 0.1667, 0.3263], ["Ga", 0.5, 0.5, 0.3263], ["Ga", 0.6667, 0.8333, 0.3263], ["Ga", 0.5, 0.0, 0.3263], ["Ga", 0.6667, 0.3333, 0.3263], ["Ga", 0.8333, 0.6667, 0.3263], ["Ga", 0.8333, 0.1667, 0.3263], ["N", 0.1667, 0.6667, 0.3144], ["N", 0.3333, 1.0, 0.3144], ["N", 0.1667, 0.1667, 0.3144], ["N", 0.3333, 0.5, 0.3144], ["N", 0.5, 0.8333, 0.3144], ["N", 0.5, 0.3333, 0.3144], ["N", 0.6667, 0.6667, 0.3144], ["N", 0.8333, 1.0, 0.3144], ["N", 0.6667, 0.1667, 0.3144], ["N", 0.8333, 0.5, 0.3144], ["N", 0.0, 0.8333, 0.3144], ["N", 1.0, 0.3333, 0.3144], ["H", 0.3333, 1.0, 0.2956], ["H", 0.1667, 0.1667, 0.2956], ["H", 0.3333, 0.5, 0.2956], ["H", 0.5, 0.8333, 0.2956], ["H", 0.6667, 0.6667, 0.2956], ["H", 0.6667, 0.1667, 0.2956], ["H", 0.8333, 0.5, 0.2956], ["H", 0.0, 0.8333, 0.2956], ["H", 1.0, 0.3333, 0.2956], ["Ga", 0.0038, 0.5012, 0.0122], ["Ga", 0.1561, 0.8203, 0.9996], ["Ga", 0.002, 0.9969, 0.9994], ["Ga", 0.1674, 0.3391, 0.9996], ["Ga", 0.3401, 0.6657, 0.9962], ["Ga", 0.3321, 0.163, 0.005], ["Ga", 0.4972, 0.4967, 0.9984], ["Ga", 0.671, 0.8474, 0.9972], ["Ga", 0.4911, 0.9977, 0.0005], ["Ga", 0.6651, 0.3263, 0.9975], ["Ga", 0.8298, 0.6656, 0.9986], ["Ga", 0.834, 0.1688, 0.9991], ["N", 0.1759, 0.666, 0.0129], ["N", 0.3203, 0.9913, 0.0129], ["N", 0.1678, 0.1703, 0.0115], ["N", 0.3354, 0.5015, 0.0113], ["N", 0.4985, 0.8332, 0.011], ["N", 0.5023, 0.331, 0.0113], ["N", 0.6636, 0.6698, 0.0097], ["N", 0.8398, 0.0056, 0.0116], ["N", 0.6646, 0.1637, 0.0116], ["N", 0.8308, 0.4973, 0.012], ["N", 0.9954, 0.8282, 0.0121], ["N", 0.9997, 0.3307, 0.0136], ["Ga", 0.1734, 0.6716, 0.049], ["Ga", 0.332, 0.998, 0.0486], ["Ga", 0.1653, 0.1669, 0.048], ["Ga", 0.334, 0.5014, 0.0471], ["Ga", 0.5002, 0.8327, 0.0469], ["Ga", 0.5017, 0.3347, 0.0479], ["Ga", 0.666, 0.6683, 0.0465], ["Ga", 0.8335, 0.9999, 0.0473], ["Ga", 0.6667, 0.1665, 0.0474], ["Ga", 0.8282, 0.4999, 0.0486], ["Ga", 0.9991, 0.8327, 0.0476], ["Ga", 0.9996, 0.3284, 0.0494], ["N", 0.0, 0.5, 0.0598], ["N", 0.1667, 0.8333, 0.0598], ["N", 0.0, 0.0, 0.0598], ["N", 0.1667, 0.3333, 0.0598], ["N", 0.3333, 0.6667, 0.0598], ["N", 0.3333, 0.1667, 0.0598], ["N", 0.5, 0.5, 0.0598], ["N", 0.6667, 0.8333, 0.0598], ["N", 0.5, 0.0, 0.0598], ["N", 0.6667, 0.3333, 0.0598], ["N", 0.8333, 0.6667, 0.0598], ["N", 0.8333, 0.1667, 0.0598], ["Ga", 0.0, 0.5, 0.0959], ["Ga", 0.1667, 0.8333, 0.0959], ["Ga", 0.0, 0.0, 0.0959], ["Ga", 0.1667, 0.3333, 0.0959], ["Ga", 0.3333, 0.6667, 0.0959], ["Ga", 0.3333, 0.1667, 0.0959], ["Ga", 0.5, 0.5, 0.0959], ["Ga", 0.6667, 0.8333, 0.0959], ["Ga", 0.5, 0.0, 0.0959], ["Ga", 0.6667, 0.3333, 0.0959], ["Ga", 0.8333, 0.6667, 0.0959], ["Ga", 0.8333, 0.1667, 0.0959], ["N", 0.1667, 0.6667, 0.1077], ["N", 0.3333, 1.0, 0.1077], ["N", 0.1667, 0.1667, 0.1077], ["N", 0.3333, 0.5, 0.1077], ["N", 0.5, 0.8333, 0.1077], ["N", 0.5, 0.3333, 0.1077], ["N", 0.6667, 0.6667, 0.1077], ["N", 0.8333, 1.0, 0.1077], ["N", 0.6667, 0.1667, 0.1077], ["N", 0.8333, 0.5, 0.1077], ["N", 0.0, 0.8333, 0.1077], ["N", 1.0, 0.3333, 0.1077], ["Ga", 0.1667, 0.6667, 0.1439], ["Ga", 0.3333, 1.0, 0.1439], ["Ga", 0.1667, 0.1667, 0.1439], ["Ga", 0.3333, 0.5, 0.1439], ["Ga", 0.5, 0.8333, 0.1439], ["Ga", 0.5, 0.3333, 0.1439], ["Ga", 0.6667, 0.6667, 0.1439], ["Ga", 0.8333, 1.0, 0.1439], ["Ga", 0.6667, 0.1667, 0.1439], ["Ga", 0.8333, 0.5, 0.1439], ["Ga", 0.0, 0.8333, 0.1439], ["Ga", 1.0, 0.3333, 0.1439], ["N", 0.0, 0.5, 0.1557], ["N", 0.1667, 0.8333, 0.1557], ["N", 0.0, 0.0, 0.1557], ["N", 0.1667, 0.3333, 0.1557], ["N", 0.3333, 0.6667, 0.1557], ["N", 0.3333, 0.1667, 0.1557], ["N", 0.5, 0.5, 0.1557], ["N", 0.6667, 0.8333, 0.1557], ["N", 0.5, 0.0, 0.1557], ["N", 0.6667, 0.3333, 0.1557], ["N", 0.8333, 0.6667, 0.1557], ["N", 0.8333, 0.1667, 0.1557], ["Ga", 0.0, 0.5, 0.1918], ["Ga", 0.1667, 0.8333, 0.1918], ["Ga", 0.0, 0.0, 0.1918], ["Ga", 0.1667, 0.3333, 0.1918], ["Ga", 0.3333, 0.6667, 0.1918], ["Ga", 0.3333, 0.1667, 0.1918], ["Ga", 0.5, 0.5, 0.1918], ["Ga", 0.6667, 0.8333, 0.1918], ["Ga", 0.5, 0.0, 0.1918], ["Ga", 0.6667, 0.3333, 0.1918], ["Ga", 0.8333, 0.6667, 0.1918], ["Ga", 0.8333, 0.1667, 0.1918], ["N", 0.1667, 0.6667, 0.2037], ["N", 0.3333, 1.0, 0.2037], ["N", 0.1667, 0.1667, 0.2037], ["N", 0.3333, 0.5, 0.2037], ["N", 0.5, 0.8333, 0.2037], ["N", 0.5, 0.3333, 0.2037], ["N", 0.6667, 0.6667, 0.2037], ["N", 0.8333, 1.0, 0.2037], ["N", 0.6667, 0.1667, 0.2037], ["N", 0.8333, 0.5, 0.2037], ["N", 0.0, 0.8333, 0.2037], ["N", 1.0, 0.3333, 0.2037], ["H", 0.3333, 1.0, 0.2225], ["H", 0.1667, 0.1667, 0.2225], ["H", 0.3333, 0.5, 0.2225], ["H", 0.5, 0.8333, 0.2225], ["H", 0.6667, 0.6667, 0.2225], ["H", 0.6667, 0.1667, 0.2225], ["H", 0.8333, 0.5, 0.2225], ["H", 0.0, 0.8333, 0.2225], ["H", 1.0, 0.3333, 0.2225], ["O", 0.32, 0.7691, 0.6994], ["O", 0.865, 0.6023, 0.8617], ["O", 0.1326, 0.0067, 0.6608], ["O", 0.1364, 0.7824, 0.5518], ["Ca", 0.8212, 0.3384, 0.7308], ["La", 0.3613, 0.8936, 0.8299], ["Ca", 0.9122, 0.0488, 0.5746], ["Ca", 0.9497, 0.4192, 0.5692], ["O", 0.7868, 0.3525, 0.6572], ["O", 0.3824, 0.2264, 0.7508], ["O", 0.1983, 0.8902, 0.9148], ["O", 0.8944, 0.2091, 0.5516], ["O", 0.6397, 0.1853, 0.7679], ["O", 0.4768, 0.5051, 0.6035], ["Ca", 0.1179, 0.0366, 0.8996], ["O", 0.6001, 0.012, 0.8248], ["Ca", 0.8165, 0.0481, 0.7404], ["Ca", 0.647, 0.0898, 0.5706], ["O", 0.5615, 0.3537, 0.8227], ["O", 0.7942, 0.0065, 0.6638], ["O", 0.8265, 0.6405, 0.9652], ["O", 0.2332, 0.7069, 0.6482], ["O", 0.3027, 0.0527, 0.8104], ["Ca", 0.5591, 0.9569, 0.7797], ["Ca", 0.9967, 0.1528, 0.9482], ["O", 0.8727, 0.3544, 0.8243], ["O", 0.7571, 0.7715, 0.8424], ["Ca", 0.644, 0.099, 0.9483], ["Ca", 0.0502, 0.2941, 0.62], ["Ca", 0.0679, 0.6328, 0.6204], ["Ca", 0.5636, 0.7713, 0.9367], ["O", 0.8385, 0.8614, 0.6026], ["O", 0.3561, 0.2388, 0.5528], ["Ca", 0.0592, 0.9699, 0.6221], ["O", 0.0378, 0.9819, 0.5529], ["O", 0.4759, 0.4601, 0.9652], ["Ca", 0.4672, 0.3695, 0.7184], ["O", 0.1182, 0.7499, 0.9682], ["O", 0.4868, 0.8303, 0.6012], ["Ca", 0.626, 0.588, 0.6496], ["Ca", 0.7265, 0.6824, 0.8826], ["O", 0.1287, 0.0588, 0.8591], ["O", 0.1982, 0.7566, 0.8616], ["O", 0.1101, 0.3315, 0.6592], ["O", 0.0288, 0.9978, 0.9664], ["O", 0.919, 0.8241, 0.9026], ["O", 0.4662, 0.354, 0.6563], ["O", 0.1484, 0.3558, 0.9666], ["Ca", 0.751, 0.5787, 0.825], ["O", 0.1646, 0.2363, 0.9192], ["O", 0.3557, 0.6687, 0.9618], ["O", 0.3667, 0.1297, 0.7007], ["O", 0.4378, 0.97, 0.553], ["Ca", 0.5196, 0.1102, 0.7296], ["O", 0.5133, 0.8953, 0.7405], ["Ca", 0.3978, 0.9527, 0.621], ["Ca", 0.3711, 0.6347, 0.6245], ["Ca", 0.8822, 0.2344, 0.6756], ["Ca", 0.9957, 0.8189, 0.9438], ["O", 0.9881, 0.7182, 0.813], ["O", 0.49, 0.5379, 0.5514], ["Ca", 0.5971, 0.4164, 0.5693], ["Ca", 0.0978, 0.3129, 0.7228], ["La", 0.9438, 0.4786, 0.9584], ["O", 0.5564, 0.5847, 0.9149], ["O", 0.0057, 0.4437, 0.7037], ["Ca", 0.2477, 0.2432, 0.6739], ["Ca", 0.8557, 0.524, 0.685], ["Ca", 0.6634, 0.2321, 0.8401], ["O", 0.444, 0.0999, 0.8605], ["O", 0.2237, 0.5497, 0.5465], ["O", 0.5089, 0.9216, 0.9196], ["O", 0.4863, 0.011, 0.6599], ["O", 0.186, 0.8659, 0.7451], ["O", 0.323, 0.8064, 0.7909], ["O", 0.6905, 0.3379, 0.9638], ["O", 0.3035, 0.4181, 0.7053], ["O", 0.5042, 0.1774, 0.6035], ["O", 0.9314, 0.5224, 0.9217], ["Ca", 0.7318, 0.3056, 0.6179], ["O", 0.4556, 0.0219, 0.969], ["Ca", 0.7613, 0.9492, 0.8229], ["Ca", 0.2115, 0.5455, 0.6796], ["O", 0.1577, 0.1864, 0.6035], ["Ca", 0.2984, 0.7471, 0.5708], ["Ca", 0.926, 0.9238, 0.6805], ["O", 0.1574, 0.5076, 0.5993], ["Ca", 0.3718, 0.9306, 0.8899], ["O", 0.705, 0.3144, 0.5525], ["Ca", 0.4834, 0.2321, 0.7848], ["Ca", 0.1992, 0.0603, 0.7297], ["Ca", 0.6273, 0.7154, 0.5777], ["Ca", 0.1515, 0.8602, 0.7854], ["La", 0.3164, 0.4424, 0.9362], ["O", 0.6898, 0.9002, 0.5532], ["O", 0.1698, 0.8628, 0.6035], ["Ca", 0.2922, 0.4124, 0.5723], ["O", 0.7763, 0.6331, 0.5526], ["La", 0.5676, 0.8955, 0.6833], ["Ca", 0.0169, 0.5669, 0.837], ["O", 0.8703, 0.5124, 0.5975], ["Ca", 0.6537, 0.4936, 0.942], ["Ca", 0.8453, 0.2385, 0.7883], ["Ca", 0.2617, 0.9037, 0.6748], ["Ca", 0.2627, 0.0258, 0.569], ["Ca", 0.3143, 0.8452, 0.946], ["O", 0.6702, 0.3801, 0.71], ["La", 0.2875, 0.7366, 0.7392], ["Ca", 0.3882, 0.2852, 0.618], ["O", 0.7192, 0.1288, 0.7096], ["O", 0.0062, 0.0746, 0.7165], ["Ca", 0.5627, 0.236, 0.6741], ["O", 0.857, 0.2196, 0.9662], ["O", 0.9514, 0.276, 0.7533], ["O", 0.5428, 0.7332, 0.6531], ["O", 0.8231, 0.694, 0.6719], ["La", 0.3357, 0.2025, 0.8421], ["Ca", 0.026, 0.6896, 0.8934], ["Ca", 0.9548, 0.7547, 0.576], ["Ca", 0.706, 0.9332, 0.6256], ["O", 0.6886, 0.912, 0.9655], ["O", 0.8164, 0.161, 0.6049], ["O", 0.7806, 0.0035, 0.784], ["Ca", 0.9923, 0.8389, 0.8468]]}, "definitions": "The barrier for holes is the channel's valence edge less the insulator's, and that for electrons is the insulator's conduction edge less the channel's. By our own rule, the glass's valence edge passes over one filled level for every 20 anions, which in oxides usually puts it 0.2 to 0.7 eV under the highest, and with nitrogen can put it further. Its conduction edge passes over up to as many empty levels that are spread over fewer than ten atoms.", "notes_on_the_results": {"caveats": ["Half or more of this design's stacks partly crystallised, so its mean barriers aren't those of a wholly amorphous insulator."]}, "run_times": ["r²SCAN and HSE06 on the channel's crystal (4 atoms): 11 s on 16 vCPUs (Intel Xeon).", "melt, quench and vibrations of the glass with PET-MAD, 6 runs (115 atoms): 1,669 to 2,412 s each on 4 vCPUs (AMD EPYC).", "r²SCAN relaxation of the glass in the DFT code, 6 runs (115 atoms): 158 to 982 s each on 16 vCPUs (Intel Xeon).", "levels of the glass in the DFT code, once with HSE06 and twice with dielectric-dependent PBE0, 6 runs (115 atoms): 371 to 755 s each on 16 vCPUs (AMD EPYC, Intel Xeon).", "melt and quench of the insulator on the channel with PET-MAD, 10 runs (292 atoms): 923 to 1,870 s each on 16 vCPUs (AMD EPYC, Intel Xeon).", "r²SCAN relaxation of the stack in the DFT code, 10 runs (382 atoms): 639 to 1,690 s each on 16 vCPUs (Intel Xeon)."]}